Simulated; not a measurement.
{"formula": "Sr4As2O", "space_group": "I4/mmm", "property": "point defect", "of": {"defect": "As vacancy"}, "method": {"name": "HSE06 supercell at one k-point, with the atoms held where r²SCAN+rVV10 left them after a search in PBEsol, and corrected for its size", "program": "VASP 6.6.1, with our DFT code for the band gap and the permittivities, and pydefect 0.10.1 for the correction", "known_error": "Seven anion vacancies' levels were 0.5 eV from measured ones on average."}, "notes": ["Charges from +3 to +1 were calculated, in a supercell of 56 atoms whose images lie 9.7 Å apart. There, at one mean-value k-point, away from Γ, VASP relaxed six defect structures with PBEsol, and then, with r²SCAN+rVV10, the best at each charge that the defect held. A relaxation stops, often at its first step in the second functional, once it is predicted to gain under 4 meV more in the first or 8 meV in the second, and that gain is counted. One that runs out of steps may have up to 50 meV left. The size correction (after Kumagai and Oba) uses a static permittivity of 25 to 44 by axis.", "A shallow level's depth isn't the hybrid's own, since the model takes its mass and permittivity from the study in r²SCAN.", "The remaining notes are on the crystal's structure and ground state.", "The gap in r²SCAN+rVV10 is typically 20 to 30% too narrow, by our tests."], "caution": "Some of these results are doubtful; see the notes after them.", "values": {"host_band_gap_eV": 1.83, "stable_charges": [3, 2, 1, 0], "further_charges_may_be_stable": true, "transition_levels": [{"charges": "+3/+2", "above_valence_band_eV": 0.09, "below_conduction_band_eV": 1.74}, {"charges": "+2/+1", "above_valence_band_eV": 0.91, "below_conduction_band_eV": 0.92}, {"charges": "+1/0", "above_valence_band_eV": 1.83, "below_conduction_band_eV": 0.0, "kind": "shallow donor"}]}, "structure": {"cell": {"a": 4.827, "c": 16.284}, "sites": [["Sr", "4c", 0, 0.5, 0], ["Sr", "4e", 0, 0, 0.1731], ["As", "4e", 0, 0, 0.364], ["O", "2a", 0, 0, 0]], "relaxed_in": "r²SCAN+rVV10", "starting_structure": "a calculated one from the Materials Project"}, "ground_state": {"method": "r²SCAN+rVV10", "program": "our DFT code", "energy_above_hull_meV_per_atom": 0, "magnetic_order": "none"}, "notes_on_the_results": {"notes": ["VASP then ran HSE06 on three of the defect's structures and on the perfect cell, with the atoms held. Those are the states that were stable in r²SCAN or might become so, and the hybrid hasn't tested any other charge. The valence-band top is the perfect cell's highest level, moved by r²SCAN's step from its k-point to the true top, and the gap of 1.8 eV is HSE06's by our DFT code.", "As the Fermi level rises through the gap, the defect's charge goes from +3 to +2, then +1, then 0. (+3/+2) lies 0.09 eV above the valence-band top and 1.74 eV below the conduction-band bottom. (+2/+1) lies 0.91 eV above the valence-band top and 0.92 eV below the conduction-band bottom. (+1/0) is shallow: no supercell had that charge, and a hydrogen-like model with a calculated band mass of 0.3 free-electron masses binds it by under 0.01 eV. No negative state was found to be stable in the gap.", "Counting from the valence-band top, the study from r²SCAN+rVV10's energies, in the same gap, has (+3/+2) at 0.05 eV; (+2/+1) at 0.91 eV; (+1/0) shallow, under 0.01 eV from the conduction-band bottom by a hydrogen-like model.", "At a charge of +3, its 9 nearest Sr (at first 3.11 to 3.47 Å away) move about 0.2 Å outwards. At a charge of +2, with one unpaired electron, its 9 nearest Sr (at first 3.11 to 3.47 Å away) move about 0.15 Å outwards. At a charge of +1, its 9 nearest Sr (at first 3.11 to 3.47 Å away) move about 0.1 Å outwards.", "No run was made at a charge of 0, so a deeper state there isn't ruled out. No run was made at a negative charge, since the search stops where PBEsol shows no level of the defect's own for more electrons, so such a state isn't ruled out. That near the valence-band top, and at so high a charge, (+3/+2) may not lie in the gap at all, given the error of the correction for the cell's size. No search was made for a distortion that traps its electron on the host's atoms, and one so light is taken to stay free."]}, "run_times": {"this_property": ["Our DFT code, r²SCAN single point, 2 runs (7 atoms): 6 s (75 k-points) and 7 s (243 k-points) on 4 vCPUs (AMD EPYC).", "Our DFT code, r²SCAN single point with band energies, 2 runs (7 atoms, 75 k-points): 6 s (bands at 6 k-points) and 13 s (bands at 39 k-points) on 4 vCPUs (AMD EPYC).", "Our DFT code, HSE06 single point with band energies (7 atoms, 75 k-points, bands at 1 k-point): 24 s on 16 vCPUs (AMD EPYC).", "Our DFT code, r²SCAN single point with band energies (7 atoms, 147 k-points, bands at 4 k-points): 8 s on 4 vCPUs (AMD EPYC).", "Our DFT code, r²SCAN DFPT Γ-point phonons, permittivity and Born charges with their ground state (7 atoms, 72 k-points, further k-points of its own for the field's response): 18 s on 16 vCPUs (AMD EPYC).", "Our DFT code, r²SCAN DFPT Γ-point phonons with their ground state (7 atoms, 392 k-points): 32 s on 16 vCPUs (AMD EPYC).", "pydefect, finite-size charge corrections, 12 runs: 2 to 3 s each on 4 vCPUs (AMD EPYC), summing to 31 s.", "Its runs, timed or not, include those on the perfect crystal, and the semilocal search for the defect's structures."]}}